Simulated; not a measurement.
{"formula": "SrRh2Zn9", "space_group": "I4_1/amd", "property": "orbital make-up of the electronic states", "method": {"name": "r²SCAN, with Löwdin's projections of the states", "program": "our DFT code", "known_error": "In our tests on 61 crystals, our DFT code and VASP agreed within 0.05 eV on a centre and 1 point on a share nine times in ten, but another choice of orbitals often changes a share by 10 to 60% of itself, and typically moves a centre by 0.1 eV, or by 0.3 for an early metal's d and 0.7 for a metal's p."}, "notes": ["Our DFT code projects the states on free atoms' orbitals, made orthogonal by Löwdin's method, and our own script averages over energy, so counts and shares are approximate.", "A shell's centre is the mean energy of the middle 80% of its filled states, over all its element's atoms, and its marks are the means around their 10% and 90% points. Its count includes its share of the bonds, so a formally empty shell has one too.", "In our tests against measurement (in arXiv:1505.05245 and arXiv:2007.11150), r²SCAN put the d states of Zn and Cd 1.6 to 3.2 eV too high.", "Energies are from the Fermi level, and states are counted down to −12 eV, or −17 for Zn 3d. A shell may have gaps between its marks, so its centre is a mean and needn't be a level. Weight in a distant band can pull a mark far out, and the centre too.", "Densities of states are of both spins, and are converged to about 5%, except beside narrow peaks and in dips. Those at the Fermi level are averaged over about 0.1 eV, so beside a steep edge they take in its tail.", "The empty d shell of Sr is projected on for the shares, and not for the counts.", "The d shell of Sr is wide enough to take in part of the neighbours' states, so its weight at the Fermi level can be too high."], "caution": "Some of these results are doubtful; see the notes after them.", "values": {"filled_shells": {"Rh 4d": {"electrons_per_atom": 8.9, "centre_eV": -2.4, "lower_mark_eV": -4.8, "upper_mark_eV": -1.1}, "Zn 3d": {"electrons_per_atom": 10.0, "centre_eV": -7.52, "lower_mark_eV": -8.1, "upper_mark_eV": -7.0}}, "states_at_the_fermi_level_per_eV_per_atom": 0.41, "mean_states_per_eV_per_atom_in_ranges_from_the_fermi_level": {"−1.5 to 0 eV": 0.41, "−0.3 to 0 eV": 0.36, "0 to 0.3 eV": 0.4, "0 to 1.5 eV": 0.33}, "shares_at_the_fermi_level_percent": {"Rh 4d": 22, "Sr 4d": 13, "Zn 3d": 2, "the rest": 63}, "states_at_the_fermi_level_per_eV_per_atom_of_its_element": {"Sr 4d": 0.64, "Rh 4d": 0.54, "Zn 3d": 0.01}}, "structure": {"origin_choice": 2, "cell": {"a": 10.518, "c": 6.941}, "sites": [["Sr", "4a", 0, 0.75, 0.125], ["Rh", "8d", 0, 0, 0.5], ["Zn", "4b", 0, 0.25, 0.375], ["Zn", "32i", 0.1231, 0.0419, 0.1876]], "relaxed_in": "r²SCAN", "starting_structure": "a calculated one from the Alexandria database"}, "ground_state": {"method": "r²SCAN", "program": "our DFT code", "energy_above_hull_meV_per_atom": 5, "magnetic_order": "none"}, "notes_on_the_results": {"notes": ["Within 1.5 eV of the Fermi level the density of states, per eV and atom and averaged over about 0.1 eV, is highest (0.68) at the lower end of that range. Within 1.5 eV of the Fermi level it is lowest (0.18) at +1.45 eV.", "The rest of the states lies in shells that aren't named, such as most elements' outer s, or in no orbital, as between the atoms. At the Fermi level it is so large that the named shells are a poor description. Most metals' empty p shells aren't projected on, so their neighbours' counts and shares take in part of that weight."]}, "run_times": {"this_property": ["Our DFT code, r²SCAN single point with density of states, 2 runs (24 atoms, 6×6×6 k-mesh, 12×12×12 k-mesh for the density of states): 1.9 to 2.5 min each on 16 vCPUs (Intel Xeon).", "Of these, the runs added for the analysis of the shells (methods run: r²SCAN) used 31 vCPU-minutes.", "Of these, the runs added for the analysis of the Fermi level (methods run: r²SCAN) used 40 vCPU-minutes.", "A calculation may also rest on runs that weren't added for it."]}}